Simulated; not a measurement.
{"formula": "Ba3Ta2Se9", "space_group": "P2_1/c", "property": "relaxed structure and ground state", "method": {"name": "MS2", "program": "VASP 6.6.1", "in_general": "The crystal is relaxed with density functional theory in VASP, a plane-wave PAW code, using MS2, a meta-GGA functional, with spin. DFT starts from a learned potential's guess (PET-MAD or PET-OMat) where that lies near the starting structure, and from the starting structure too where the guess goes far. A few collinear magnetic orders are tried wherever a moment survives, and the relaxation keeps the starting symmetry unless such an order lowers it. All this is at 0 K, for perfectly ordered crystals, without zero-point energy, spin–orbit coupling, a Hubbard U or long-range dispersion forces. VASP gives the energies, forces and stresses, and our own optimiser moves the atoms and the cell, with the stress corrected for the finite cutoff. In our tests, runs on one structure settled in states up to 0.17 eV per atom apart, and volumes were up to 8% too small."}, "structure": {"cell": {"a": 7.363, "b": 12.541, "c": 17.668, "beta": 97.16}, "sites": [["Ba", "4e", 0.2339, 0.0936, 0.0823], ["Ba", "4e", 0.2489, 0.0534, 0.4175], ["Ba", "4e", 0.2612, 0.7503, 0.7469], ["Ta", "4e", 0.2138, 0.0636, 0.8493], ["Ta", "4e", 0.2723, 0.0653, 0.6543], ["Se", "4e", -0.0094, 0.0258, 0.2528], ["Se", "4e", 0.0204, 0.6435, 0.5838], ["Se", "4e", 0.0017, 0.1894, 0.6187], ["Se", "4e", 0.1961, 0.5862, 0.0724], ["Se", "4e", 0.2305, 0.2281, 0.7522], ["Se", "4e", 0.3228, 0.5742, 0.4367], ["Se", "4e", 0.4453, 0.2157, 0.8779], ["Se", "4e", 0.5011, 0.5074, 0.2572], ["Se", "4e", 0.4783, 0.1619, 0.5809]], "relaxed_in": "MS2", "starting_structure": "a measured one from the Crystallography Open Database", "before_relaxation": {"space_group": "P2_1/c", "cell": {"a": 7.358, "b": 12.374, "c": 17.593, "beta": 97.36}, "sites": [["Ba", "4e", 0.2377, 0.0887, 0.084], ["Ba", "4e", 0.2449, 0.0703, 0.4203], ["Ba", "4e", 0.246, 0.7416, 0.7472], ["Ta", "4e", 0.2196, 0.0565, 0.8505], ["Ta", "4e", 0.2747, 0.0656, 0.6539], ["Se", "4e", 0.0017, 0.025, 0.2511], ["Se", "4e", 0.0022, 0.6521, 0.582], ["Se", "4e", 0.0106, 0.1902, 0.6153], ["Se", "4e", 0.2022, 0.5868, 0.0711], ["Se", "4e", 0.256, 0.2295, 0.7588], ["Se", "4e", 0.3127, 0.5838, 0.4398], ["Se", "4e", 0.4675, 0.2045, 0.8821], ["Se", "4e", 0.4916, 0.5177, 0.2596], ["Se", "4e", 0.4952, 0.1578, 0.585]]}}, "values": {"volume_Å3_per_atom": 28.9, "density_g_per_cm3": 6.09, "formation_energy_eV_per_atom": -1.36, "band_gap_eV": 1.4, "least_direct_gap_eV": 1.4, "magnetic_order": "none"}, "measured": ["Measured at an unlisted temperature: a = 7.358 Å, b = 12.374 Å, c = 17.593 Å and β = 97.36° (Chung and Lee, Inorganic Chemistry, 2013; COD 4337480). The relaxed volume is 1.9% larger. In the measured cell, the relaxed fractional coordinates put every atom within 0.22 Å of its measured place. One Se atom's nearest Se in the measured crystal lies at 2.95 Å, and in the relaxed one those two lie 2.77 Å apart. Either the calculation or the measurement may be at fault, since published coordinates are often much less sure than the cell."], "notes_on_the_results": {"notes": ["Relaxed Ba₃Ta₂Se₉: space group P2_1/c, 56 atoms in the primitive cell, 28.90 Å³ per atom, 6.09 g/cm³", "Neighbours: Ba1 and Ba2 have 10 Se at 3.29 to 4.09 Å [1 more Se at 4.29 to 4.38 Å]. Ba3 has 12 Se at 3.30 to 4.00 Å [distorted BaSe₁₂ anticuboctahedron]. Ta1 and Ta2 have 6 Se at 2.39 to 2.96 Å [TaSe₆ octahedron, uneven bonds, angles 58 to 106°]. Se1 has 2 Ta at 2.47 and 2.92 Å (81° apart) and 4 Ba (2 at 3.29 to 3.36 and 2 at 3.79 to 4.00 Å). Se2 has 1 Ta at 2.42 Å and 3 Ba (1 at 3.34, 1 at 3.36 and 1 at 3.46 Å). Se3 has 1 Ta at 2.54 Å, 1 Se at 2.76 Å (Ta–Se–Se 61°) and 3 Ba (1 at 3.32, 1 at 3.33 and 1 at 3.58 Å). Se4 has 1 Ta at 2.41 Å and 4 Ba at 3.31 to 4.09 Å. Se5 has 2 Se at 2.57 and 2.76 Å, 2 Ta at 2.70 and 2.72 Å and 3 Ba (1 at 3.63 and 2 at 3.75 Å). Se6 has 1 Ta at 2.39 Å and 4 Ba (2 at 3.33 to 3.45 and 2 at 3.99 to 4.08 Å). Se7 has 1 Ta at 2.57 Å, 1 Se at 2.57 Å (Ta–Se–Se 63°) and 2 Ba at 3.30 and 3.35 Å. Se8 has 2 Ta at 2.49 and 2.96 Å (80° apart) and 4 Ba at 3.41 to 3.83 Å. Se9 has 1 Ta at 2.44 Å and 4 Ba at 3.36 to 3.57 Å. The shortest Ta–Ta distance is 3.53 Å.", "DFT ends in this structure both from the starting structure and from a learned potential's guess.", "Formation energy: −1.360 eV per atom, from bcc Ba (space group Im-3m), bcc Ta (space group Im-3m) and trigonal Se (space group P3_121).", "Magnetism: no moments survive from a start with parallel spins.", "Band gap (MS2): 1.40 eV, direct, at Γ."]}, "run_times": {"this_calculation": ["The learned potential PET-MAD, first guess at the structure, which DFT may not use (56 atoms): 14 s on 4 vCPUs (AMD EPYC).", "VASP, MS2 single point, 3 runs (56 atoms): from 24 min to 38 min (both of those: 4 k-points, spin-polarised, light settings) on 16 vCPUs, summing to 93 min.", "The learned potential PET-OMat, finite-difference Hessian to precondition DFT's relaxation, 2 runs (56 atoms): 18 to 40 s each on 4 vCPUs (AMD EPYC).", "VASP, MS2 relaxation, 2 runs (56 atoms, 4 k-points, 5 steps): 1.7 to 3.4 h each on 16 vCPUs.", "VASP, MS2 single point with band energies (56 atoms, 6 k-points, bands at 38 k-points): 1.8 h on 16 vCPUs (AMD EPYC).", "Together these used 136 vCPU-hours."]}}